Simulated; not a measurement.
{"formula": "Zr2GaC", "space_group": "R3m", "property": "optical response and colour of a metal", "method": {"name": "r²SCAN", "program": "dft", "known_error": "In our tests on 21 metals, its reflectance near 633 nm missed the measured one by 4 percentage points in the median, but by 19 to 28 in copper, TiN and AuAl₂, and in an earlier test by 38 in VN."}, "notes": ["The spectrum is that of independent particles, without local fields or spin–orbit coupling. The free electrons' damping isn't calculated, but taken as 0.1 eV. The transitions between bands are smeared by 0.1 eV, and their lifetimes, which would smooth peaks and dips, are left out.", "A reflectance is a flat surface's at normal incidence, and the colour is that of its mirror reflection in daylight. They and ε are means over polarisations. The film is free-standing and has that mean ε, and the sunlight is AM1.5G. The sphere is far smaller than the wavelength, and a value for a range is a mean over photon energy.", "The lowest plasmon is taken as the first energy at which ε₁ rises through zero with an ε₂ under 2, or under 5 if that zero is sharp. The strongest peak of energy loss can lie far higher. Over 8 eV ε₁ often grazes zero, so the plasmon can be many eV wide, and another zero could have counted. Its energy hasn't been tested against measurement."], "caution": "The crystal's structure or ground state is in some doubt; see the notes after the results.", "structure": {"cell": {"a": 3.317, "c": 21.455}, "sites": [["Zr", "3a", 0, 0, 0], ["Zr", "3a", 0, 0, 0.2152], ["Ga", "3a", 0, 0, 0.441], ["C", "3a", 0, 0, 0.6091]], "relaxed_in": "r²SCAN", "starting_structure": "a calculated one from the Alexandria database"}, "values": {"unscreened_plasma_energy_of_free_electrons_eV": 3.92, "least_unscreened_plasma_energy_over_polarisations_eV": 1.81, "polarisation_of_plasmon_and_onset": "across c", "lowest_plasmon_eV": 16.44, "interband_onset_eV": null, "reflectance_percent": {"450 nm": 43, "550 nm": 42, "633 nm": 44, "650 nm": 45}, "permittivity_at_633_nm": {"ε1": 3.3, "ε2": 14}, "interband_ε2": {"0.5 eV": 31, "0.75 eV": 35, "1 eV": 21, "1.25 eV": 19, "1.5 eV": 19, "2 eV": 13, "3 eV": 13, "5 eV": 11}, "colour_CIELAB": {"L*": 71, "a*": 2, "b*": -1, "C*": 2}, "sunlight_absorbed_by_an_opaque_piece_percent": 49, "daylight_through_a_10_nm_film_percent": 33, "width_of_hyperbolic_range_eV": 0.08, "absorption_of_a_small_sphere_in_water_um2_per_um3": {"400 to 700 nm": 14, "700 to 1350 nm": 7.0}, "mean_interband_ε2_from_800_to_2500_nm": 25}, "ground_state": {"method": "r²SCAN", "program": "dft", "energy_above_hull_meV_per_atom": 71, "magnetic_order": "none"}, "notes_on_the_results": {"notes": ["The free electrons' plasma energy is 3.92 eV (4.6 across c and 1.8 along c). The plasmon is given for light polarised across c, where the crystal conducts best. That polarisation's ε₁ first rises through zero at 1.55 eV, but with an ε₂ of 12 that is too damped to count as a plasmon. The lowest zero that is sharp, or has little loss, is the plasmon at 16.44 eV.", "Up to 8 eV, the mean ε₂ of the transitions between bands has local peaks of 37 at 0.7 eV and 12 at 5.2 eV. For light polarised across c, the ε₂ of the transitions between bands is already over 1 at 0.3 eV, the lowest energy that is looked at, so no onset is given. A clear window, in which it stays under 1 just above the plasmon, is looked for only where the plasmon lies under 5 eV.", "At 633 nm, depending on the polarisation, it reflects 43% across c and 46% along c, a contrast of 4 points by the unrounded values.", "The absorption of a small sphere of it in water has no strong, clear peak between 0.5 and 5 eV, but rises to 42 μm² per μm³ by 5 eV. The sphere's plasmon needs ε₁ near −3.5 and a small ε₂.", "From 0.39 eV to 0.47 eV the crystal is hyperbolic: ε₁ is negative for one polarisation and positive for another, and in both larger in size than ε₂. The loss matters least at 0.43 eV, where ε is −70 + 60i across c and 26 + 22i along c. Its lower end is set by the positive ε₁, and just beyond it ε is 22 + 23i along c. Its upper end is set by the negative ε₁, and just beyond it ε is −52 + 54i across c.", "The remaining notes are on the crystal's structure and ground state.", "Another structure of this formula, one built by analogy in space group P6_3/mmc, lies 33 meV per atom below the crystal."]}, "run_times": {"this_property": ["r²SCAN single point with independent-particle optics (4 atoms, 968 k-points, 52 bands, k·p interpolation between the k-points): 28 s on 4 vCPUs (AMD EPYC)."]}}